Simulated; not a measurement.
{"formula": "Ba2LuTaO6", "space_group": "Fm-3m", "property": "phonon spectrum", "method": {"name": "harmonic phonons by finite displacements in r²SCAN", "program": "Our DFT code for the forces and phonopy 4.13 for the interpolation, with our own scripts for the force constants and sums", "known_error": "In our tests of r²SCAN, 11 of 136 crystals with a measured structure had an imaginary mode, and in 7 crystals whose lowest mode was at 20i to 73i cm⁻¹, VASP's lay within 9 cm⁻¹ of it."}, "notes": ["The force constants are from frozen waves at 8 distinct wavevectors, on a superlattice that is at least 23 Å across.", "The LO–TO splitting is from Born charges and ε∞ found by perturbation theory in our DFT code with r²SCAN.", "The zone's boundary is listed only where a wave doubles the cell.", "The dispersion's lines are in the reciprocal axes of the conventional cell, and run from Γ up to the wave that doubles the primitive cell. At ζ = 0 the longitudinal modes have their shift for that direction.", "A negative frequency is an imaginary one.", "The values leave out spin–orbit coupling.", "The remaining notes are on the crystal's structure and ground state.", "In a wide-gap oxide of Ti, V, Nb, Ta, Mo or W, the gap in r²SCAN is typically 0 to 15% below the measured edge of absorption, by our tests.", "With spin–orbit coupling a gap in r²SCAN is usually too narrow, so it needn't be nearer the real one than the gap without."], "caution": "Some of these results are doubtful; see the notes after them.", "structure": {"cell": {"a": 8.385}, "sites": [["Ba", "8c", 0.25, 0.25, 0.25], ["Lu", "4a", 0, 0, 0], ["Ta", "4b", 0.5, 0.5, 0.5], ["O", "24e", 0.2621, 0, 0]], "relaxed_in": "r²SCAN", "starting_structure": "a calculated one from the Materials Project"}, "values": {"has_imaginary_modes": null, "highest_frequency_cm-1": 825, "optical_frequencies_at_gamma_cm-1": [-6, -6, -6, 101, 101, 101, 102, 102, 102, 172, 172, 172, 206, 206, 206, 245, 245, 245, 388, 388, 388, 538, 538, 538, 584, 584, 825], "frequencies_at_zone_boundary_cm-1": {"X": [78, 81, 81, 81, 82, 82, 92, 92, 107, 136, 171, 173, 173, 216, 216, 225, 225, 242, 311, 311, 337, 337, 408, 426, 521, 526, 526, 591, 729, 805], "L": [80, 80, 81, 81, 85, 90, 128, 129, 129, 133, 133, 168, 170, 175, 179, 179, 241, 241, 301, 301, 357, 357, 400, 414, 551, 551, 575, 575, 741, 796]}, "dispersion_cm-1": {"(ζ, 0, 0)": {"ζ = 0": [-6, -6, -6, 0, 0, 0, 101, 101, 102, 102, 102, 120, 172, 172, 206, 206, 206, 211, 245, 245, 388, 388, 388, 389, 538, 538, 584, 584, 693, 825], "ζ = 1/2": [54, 54, 56, 91, 91, 92, 103, 103, 103, 127, 127, 144, 168, 183, 183, 224, 224, 226, 270, 270, 370, 370, 400, 408, 532, 532, 563, 587, 716, 813], "ζ = 1": [78, 81, 81, 81, 82, 82, 92, 92, 107, 136, 171, 173, 173, 216, 216, 225, 225, 242, 311, 311, 337, 337, 408, 426, 521, 526, 526, 591, 729, 805]}, "(ζ, ζ, 0)": {"ζ = 0": [-6, -6, -6, 0, 0, 0, 101, 101, 102, 102, 102, 120, 172, 172, 206, 206, 206, 211, 245, 245, 388, 388, 388, 389, 538, 538, 584, 584, 693, 825], "ζ = 1/2": [70, 70, 81, 86, 92, 102, 105, 127, 127, 134, 138, 144, 166, 178, 197, 206, 245, 266, 277, 285, 349, 365, 408, 410, 528, 550, 576, 576, 732, 802], "ζ = 1": [78, 81, 81, 81, 82, 82, 92, 92, 107, 136, 171, 173, 173, 216, 216, 225, 225, 242, 311, 311, 337, 337, 408, 426, 521, 526, 526, 591, 729, 805]}, "(ζ, ζ, ζ)": {"ζ = 0": [-6, -6, -6, 0, 0, 0, 101, 101, 102, 102, 102, 120, 172, 172, 206, 206, 206, 211, 245, 245, 388, 388, 388, 389, 538, 538, 584, 584, 693, 825], "ζ = 1/4": [53, 53, 81, 87, 94, 94, 95, 98, 98, 113, 114, 114, 178, 178, 195, 204, 231, 231, 262, 262, 377, 377, 394, 403, 544, 544, 580, 580, 713, 814], "ζ = 1/2": [80, 80, 81, 81, 85, 90, 128, 129, 129, 133, 133, 168, 170, 175, 179, 179, 241, 241, 301, 301, 357, 357, 400, 414, 551, 551, 575, 575, 741, 796]}}, "density_of_states": {"bin_width_cm-1": 50, "percent_of_modes": [1, 21, 15, 12, 9, 7, 4, 5, 6, 0, 7, 6, 0, 0, 3, 1, 2], "percent_imaginary": "<0.1"}, "mean_frequency_cm-1": null, "zero_point_energy_meV_per_atom": null, "vibrational_entropy_J_per_K_mol_atoms": null, "isochoric_heat_capacity_J_per_K_mol_atoms": null}, "ground_state": {"method": "r²SCAN", "program": "our DFT code", "energy_above_hull_meV_per_atom": 0, "magnetic_order": "none"}, "notes_on_the_results": {"notes": ["It isn't settled whether any mode is imaginary. The lowest calculated mode is 6i cm⁻¹ at Γ. That mode's stiffness is within the calculation's noise of zero. It has 100% of its kinetic energy on O. O moves furthest.", "The optical frequencies at Γ are without the shift of the longitudinal modes, which takes none above the highest.", "The sums over the modes don't count as values, since they need every mode to be real, which is in doubt. With every imaginary mode taken as a real one of the same size, the sums over the zone give a mean frequency of 278 cm⁻¹, a zero-point energy of 51.8 meV per atom, and at 298 K an entropy of 26.7 and a heat capacity of 20.8 J/(K·mol of atoms). The lowest gap in the spectrum runs from 426 to 521 cm⁻¹."]}, "run_times": {"this_property": ["Our DFT code, r²SCAN single point, 13 runs: from 7 s (10 atoms, 4×4×4 k-mesh) to 33 s (20 atoms, 32 k-points) on 4 vCPUs (AMD EPYC), summing to 5.2 min.", "Our DFT code, r²SCAN single point, 25 runs (40 atoms, 16 k-points): 11 to 25 s each on 16 vCPUs (AMD EPYC), summing to 7.8 min.", "Our DFT code, r²SCAN DFPT permittivity and Born charges with their ground state (10 atoms, 4×4×4 k-mesh, further k-points of its own for the field's response): 16 s on 4 vCPUs (AMD EPYC).", "phonopy, phonon spectrum and thermal properties from given force constants (10 atoms): 3 s on 4 vCPUs (Intel Xeon).", "phonopy, phonon density of states from given force constants (10 atoms): 3 s on 4 vCPUs (Intel Xeon).", "phonopy, phonon dispersion from given force constants (10 atoms): 2 s on 4 vCPUs (Intel Xeon).", "Together these used 2.4 vCPU-hours."]}}